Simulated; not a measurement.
{"formula": "Dy4Zn5Ge6", "space_group": "Cmc2_1", "property": "relaxed structure and formation energy", "method": {"name": "r²SCAN", "program": "our DFT code", "known_error": "On compounds of trivalent lanthanides with 4f in the core in our tests, it missed measured volumes by 1.5% and five formation enthalpies by 0.1 eV per atom on average. Its competing phases and elements may have used any of our builds. Put on one zero, their energies agreed within 0.13 meV per atom in nine of ten, but about one magnetic run in fifty ended in another state."}, "notes": ["A learned potential took the relaxation's first steps, and DFT finished it. No distortion of lower symmetry was looked for, except any that an order of spins or orbitals brings, so the crystal may be unstable against one.", "The hull is built from a list of measured and predicted phases of these elements, in the same method. Most of those were relaxed by a learned potential and then loosely by DFT, which in a few left the potential's cell as it was.", "The states at the Fermi level are averaged over about 0.1 eV.", "A label such as Dy1 counts that element's sites, in the structure's order.", "The formation energy is relative to hcp Dy (taken without spin, though weak 5d moments would lower that metal by about 20 meV per atom in r²SCAN with 4f frozen), hcp Zn and diamond Ge.", "Our list of phases has no other structure of this formula, so none was compared.", "Dy is calculated as trivalent, with its 4f electrons held in the core, so their moment and levels are left out. Its PAW file is pslibrary's, regenerated with an added f projector that was set by agreement with VASP.", "Holding 4f in the core leaves false steps in formation energy from one lanthanide to the next. The energy above the hull mostly cancels these steps. A frozen 4f shell overstates the lanthanides' contraction."], "values": {"formation_energy_eV_per_atom": -0.646, "energy_above_hull_meV_per_atom": 0, "band_gap_eV": 0.0, "states_at_fermi_level_per_eV_per_atom": 0.08, "unenhanced_sommerfeld_coefficient_mJ_per_K2_per_mol_of_atoms": 0.18, "density_g_per_cm3": 7.94, "volume_Å3_per_atom": 19.7, "magnetic_order_without_4f_moments": "none", "dimensions_of_bonding": 3, "is_polar": true, "nearest_neighbours_Å": {"Zn–Ge": 2.49, "Ge–Ge": 2.5, "Dy–Ge": 2.88}, "neighbours": {"Dy1": "7 Ge (2 at 3.01, 3 at 3.02 and 2 at 3.16 Å), 3 Zn (1 at 3.13 and 2 at 3.23 Å) and 2 Dy at 3.67 and 3.74 Å [1 more Ge at 3.77 Å]", "Dy2": "8 Ge (6 at 2.99 to 3.09 and 2 at 3.47 to 3.58 Å), 5 Zn (1 at 3.01, 2 at 3.02 and 2 at 3.09 Å) and 3 Dy (1 at 3.74, 1 at 3.76 and 1 at 3.85 Å)", "Dy3": "6 Ge (2 at 2.92, 1 at 2.97 and 3 at 3.01 Å) and 7 Zn at 3.29 to 3.49 Å", "Dy4": "6 Ge at 2.88 to 2.95 Å, 5 Zn (1 at 3.26, 2 at 3.40 and 2 at 3.48 Å) and 1 Dy at 3.67 Å", "Zn1": "4 Ge (1 at 2.49, 1 at 2.51 and 2 at 2.61 Å), 5 Zn (1 at 2.75, 2 at 3.05 and 2 at 3.06 Å) and 2 Dy at 3.01 and 3.13 Å", "Zn2": "4 Ge (1 at 2.52, 1 at 2.54 and 2 at 2.64 Å) and 2 Zn at 2.63 and 2.75 Å", "Zn3 and Zn4": "4 Ge at 2.49 to 2.72 Å, 2 Zn at 3.05 to 3.06 Å and 5 Dy at 3.09 to 3.44 Å", "Zn5": "4 Ge (2 at 2.49 and 2 at 2.59 Å), 1 Zn at 2.63 Å and 4 Dy (2 at 3.02 and 2 at 3.37 Å)", "Ge1": "4 Zn (2 at 2.49 and 2 at 2.64 Å) and 4 Dy (3 at 2.88 to 3.02 and 1 at 3.47 Å)", "Ge2 and Ge3": "4 Zn at 2.49 to 2.54 Å and 3 Dy at 2.90 to 2.97 Å", "Ge4": "1 Ge at 2.50 Å, 1 Zn at 2.56 Å (Ge–Ge–Zn 110°) and 6 Dy (2 at 2.95, 2 at 3.01 and 2 at 3.09 Å)", "Ge5": "5 Zn (1 at 2.59, 2 at 2.61 and 2 at 2.72 Å) and 4 Dy (2 at 2.99 and 2 at 3.02 Å)", "Ge6": "1 Ge at 2.50 Å, 2 Zn at 2.54 and 2.59 Å and 6 Dy (2 at 3.01, 2 at 3.05 and 2 at 3.16 Å)"}, "lowest_mixture_of_other_formulas": [{"formula": "DyZnGe", "space_group": "P6_3/mmc", "share_of_atoms": 0.773, "formation_energy_eV_per_atom": -0.78, "structure_is_by_analogy": true}, {"formula": "Ge", "share_of_atoms": 0.142}, {"formula": "Dy2Zn17", "space_group": "R-3m", "share_of_atoms": 0.084, "formation_energy_eV_per_atom": -0.286, "structure_is_from": "the Materials Project"}], "energy_above_that_mixture_meV_per_atom": -18}, "structure": {"cell": {"a": 4.205, "b": 18.441, "c": 15.246}, "sites": [["Dy", "4a", 0, 0.0177, 0], ["Dy", "4a", 0, 0.032, 0.2623], ["Dy", "4a", 0, 0.169, 0.8037], ["Dy", "4a", 0, 0.1759, 0.4452], ["Zn", "4a", 0, 0.1509, 0.1269], ["Zn", "4a", 0, 0.2999, 0.1251], ["Zn", "4a", 0, 0.3456, 0.7722], ["Zn", "4a", 0, 0.3504, 0.4811], ["Zn", "4a", 0, 0.434, 0.1843], ["Ge", "4a", 0, 0.1134, 0.6182], ["Ge", "4a", 0, 0.2217, 0.9877], ["Ge", "4a", 0, 0.2262, 0.2643], ["Ge", "4a", 0, 0.4314, 0.9045], ["Ge", "4a", 0, 0.4332, 0.629], ["Ge", "4a", 0, 0.4398, 0.3541]], "relaxed_in": "r²SCAN", "before_relaxation": {"source": "a calculated one from the Materials Project", "space_group": "Cmc2_1", "cell": {"a": 4.327, "b": 18.505, "c": 15.193}, "sites": [["Dy", "4a", 0, 0.0194, 0], ["Dy", "4a", 0, 0.0327, 0.2625], ["Dy", "4a", 0, 0.1675, 0.8035], ["Dy", "4a", 0, 0.1756, 0.4442], ["Zn", "4a", 0, 0.1508, 0.127], ["Zn", "4a", 0, 0.3002, 0.1242], ["Zn", "4a", 0, 0.3461, 0.7737], ["Zn", "4a", 0, 0.3514, 0.4803], ["Zn", "4a", 0, 0.4348, 0.1856], ["Ge", "4a", 0, 0.111, 0.6171], ["Ge", "4a", 0, 0.2245, 0.9849], ["Ge", "4a", 0, 0.2295, 0.2658], ["Ge", "4a", 0, 0.4308, 0.9069], ["Ge", "4a", 0, 0.433, 0.6288], ["Ge", "4a", 0, 0.4406, 0.3541]]}}, "notes_on_the_results": {"notes": ["The relaxed crystal is itself among the listed phases, one from the Materials Project, and the Materials Project or the COD lists a sample in its space group.", "No lower state came from starting with parallel spins.", "It has no gap, as the valence and conduction bands overlap, by at least 0.21 eV."]}, "run_times": {"relaxation_and_ground_state": ["The learned potential PET-OMat, first guess at the structure, which DFT may not use (30 atoms): 11 s on 4 vCPUs (AMD EPYC).", "Our DFT code, r²SCAN single point (30 atoms, 20 k-points, spin-polarised): 64 s on 4 vCPUs (AMD EPYC).", "Our DFT code, r²SCAN single point, 4 runs (30 atoms): from 18 s (80 k-points, light settings) to 46 s (180 k-points) on 16 vCPUs (AMD EPYC), summing to 2.5 min.", "Our DFT code, r²SCAN relaxation, 2 runs (30 atoms): 35 s (40 k-points, 6 steps) and 44 s (80 k-points, 5 steps) on 16 vCPUs (AMD EPYC).", "Our DFT code, r²SCAN single point with band energies, 3 runs (30 atoms, 96 k-points): from 56 s (bands at 53 k-points) to 68 s (bands at 98 k-points) on 16 vCPUs (AMD EPYC), summing to 3.0 min.", "Together these used 1.9 vCPU-hours."]}}